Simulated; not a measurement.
{"property": "core-level binding energies and their shifts (XPS)", "surface": "Si(100)-(2×1), with one F on each dimer atom", "species": "HCOOH (formic acid), after a reaction on the surface. 1 of its O is bonded to 1 Si of the surface; its C is bonded to 1 Si of the surface. It has gone into one of the slab's bonds. Within the slab 1 Si–Si bond opened.", "structure_from": "r²SCAN+rVV10 in our DFT code relaxed it, after a search with a learned potential. That search was for the whole adsorbate and met this product on the way, so other products may lie lower, and the barrier to it wasn't calculated. In that functional it lies at -1.45 eV from the clean slab and the free adsorbate.", "series": ["Core levels of the products of the adsorption of HCOOH on Si(100), changing how the surface is ended"], "slab": "The slab was cut from the bulk crystal, with 7 atomic layers and an H-capped back. The lowest 2 layers and their H are held. Here its cell has 56 Si, 18 H, 8 F, 2 O and C in all, on 1.18 nm², which makes 0.85 of the added species per nm².", "definition": "A binding energy is the energy that takes one electron out of that atom's core shell, with the other electrons relaxed and the nuclei held, as in the main line of an X-ray photoelectron spectrum (XPS). It counts from the clean face's vacuum level, with the substrate's own lines held where they are on the clean face, as spectra are aligned in practice. A measured spectrum counts from the sample's Fermi level, and so lies several eV lower, so it's the distances between the lines here, the substrate's included, that compare with one. A shift is this line less the other, so that a positive one is a higher binding energy. Its initial-state part is the change in the depth of the shell's Kohn–Sham level without a hole, and its final-state part is the rest, which is negative where the hole is better screened. Satellites, multiplets and vibrations are left out.", "method": "Plane-wave PAW DFT in VASP 6.6.1, in r²SCAN, HSE06 and PBEsol, all on that one structure, with a cutoff of 450 eV, real-space projectors, Gaussian smearing of 0.05 eV, a shifted 2×2 mesh, and the Coulomb kernel cut off across the vacuum. The PAW files are Si_GW, H, F, O and C. Each energy is the difference of two self-consistent total energies, with and without the hole (ΔSCF). The hole is spherical and has no spin, and the rest of the core is frozen. The runs have no spin. The electron leaves the slab. Our own classical correction turns the thin slab, with a hole in every cell, into a thick solid with one hole. It treats the hole as a charge in a layered dielectric (after Komsa and Pasquarello, Phys. Rev. Lett. 110, 095505, 2013), whose permittivity is the slab's own answer to a field in r²SCAN. With a hole the bands' fillings are held, with few or no empty bands, so VASP's warnings of too few bands and of their order are expected. The energy is minimised until a step gains under 3 meV, or for at most 16 steps (twice, if those still gain over 30), in PBEsol from the ground state's orbitals, and then in each other functional from the last one's. That aims at the state which grows out of the ground state, though where the hole pulls an empty level down, electrons can drift into it. HSE06 took one point of that mesh, plus r²SCAN's change from there to the whole mesh. Charges are Bader's, from critic2, and count the hole's own. They're only a rough guide to a shift, since a hole makes its atom's basin swell, and the border between two atoms of one element moves easily. So a species' gain of Bader electrons overstates what the hole draws from the slab, most of all where its atom is bonded to the surface. A bond here is a distance within about 0.4 Å of the sum of two covalent radii.", "scale": "The calculation gives only differences, so each functional is made to match one measured line of each element, which no shift depends on: O 1s at 539.9 eV in H2O gas (as given by Ozaki et al., 2016); C 1s at 290.84 eV in CH4 gas (as given by Wang and Chong, 2025); Si 2p3/2 at 107.1 eV in SiH4 gas (our estimate from the 107.3 eV that Ozaki et al., 2016 give for Si 2p, which we take for the doublet's centre).", "known_errors": "Our lab check was on bare and ended faces of Si, Ge, diamond and SiC, small organic molecules on Si and Ge, and bare III–V faces. r²SCAN missed 31 measured shifts between two lines of one element in one sample by 0.12 eV on average, or 25% of their mean size (HSE06 by 0.12 eV and PBEsol by 0.14 eV), and by 0.6 at most, and had the right sign in 24 of the 25 of 0.2 eV or more. It missed 6 distances between lines of unlike elements by 0.17 eV on average, or 0.06% (HSE06 by 0.16 eV and PBEsol by 0.24 eV), and by 0.3 at most. In a change of those from one species or surface to another it missed by 0.23 eV, or 25% of the changes' mean size. That met our own marks. On the molecules by which we chose the PAW files, r²SCAN's shifts differed on average from those of all-electron PySCF, whose whole core relaxes, by 0.03 eV for O (2%; 8 molecules; 0.05 eV in the final-state part alone), 0.05 eV for C (1%; 10 molecules; 0.03 eV in the final-state part alone) and 0.18 eV for Si (7%; 6 molecules; 0.11 eV in the final-state part alone). In tests on a few insulators and semiconductors, a line moved by 0.03 eV on average and 0.16 at most with the holes twice as far apart, at the same coverage (21 holes, in PBEsol); by 0.03 eV on average and 0.10 at most with a thicker slab (9 holes, in PBEsol); by 0.01 eV on average and 0.08 at most with a finer k-mesh (15 holes, in PBEsol); by 0.03 eV on average and 0.13 at most with a cutoff of 600 eV and exact projectors (9 holes, in r²SCAN). No shift of a surface species from a free molecule was checked against measurements, and such a one also has the error of the face's vacuum level. The lines are for this coverage, and include the field of the species in the other cells. In three PBEsol tests outside metals, a quarter of the coverage moved a line by 0.14 to 0.37 eV, or 14 to 27% of the species' change to the vacuum level. A line also depends on its structure: bonds 0.02 Å shorter moved one molecule's Hf 4f by 0.22 eV.", "substrate": {"about": "Its own lines are of a hole on one atom near the clean slab's middle, which is only 6 Å under its outermost atoms, moved by their initial-state shifts to the mean of that element's atoms there.", "binding_energy_eV": {"Si 2p3/2": {"r²SCAN": 105.54, "HSE06": 105.72, "PBEsol": 105.63}}, "standard_deviation_of_those_atoms'_levels_in_r²SCAN_eV": {"Si": 0.11}, "electronic_permittivity_in_the_slab's_middle_in_r²SCAN": 11.1, "change_of_the_vacuum_level_from_the_clean_face's_in_r²SCAN_eV": -0.76}, "lines": [{"line": "O 1s", "atom": "O1", "which_is": "O in CH2O2, bonded to C, and to Si of the surface", "atoms_like_it_with_itself": 1, "bond_lengths_ang": {"C": [1.42], "surface Si": [1.64]}, "height_over_the_clean_face's_outermost_heavy_atom_ang": -0.4, "binding_energy_eV": {"r²SCAN": 538.19, "HSE06": 538.22, "PBEsol": 538.21}, "shifts": [{"from": "free HCOOH's O bonded to C", "eV": {"HSE06": -0.66, "PBEsol": -0.75}, "initial-state_part_in_r²SCAN_eV": 2.11, "final-state_part_in_r²SCAN_eV": -2.8}], "in_r²SCAN": {"bader_charge_without_and_with_the_hole_e": [-1.39, -0.81], "species'_gain_of_bader_electrons_with_the_hole": 0.31, "correction_for_the_hole's_images_already_included_eV": 2.52}}, {"line": "C 1s", "atom": "C2", "which_is": "C in CH2O2, bonded to H and 2 O, and to Si of the surface", "atoms_like_it_with_itself": 1, "bond_lengths_ang": {"H": [1.1], "O": [1.41, 1.42], "surface Si": [1.93]}, "height_over_the_clean_face's_outermost_heavy_atom_ang": 0.0, "binding_energy_eV": {"r²SCAN": 293.45, "HSE06": 293.59, "PBEsol": 293.38}, "shifts": [{"from": "free HCOOH's C bonded to H and 2 O", "eV": {"r²SCAN": -2.28, "HSE06": -2.33, "PBEsol": -2.21}, "initial-state_part_in_r²SCAN_eV": 0.9, "final-state_part_in_r²SCAN_eV": -3.18}], "in_r²SCAN": {"bader_charge_without_and_with_the_hole_e": [0.46, -0.25], "species'_gain_of_bader_electrons_with_the_hole": 0.37, "correction_for_the_hole's_images_already_included_eV": 2.58}}, {"line": "O 1s", "atom": "O3", "which_is": "O in CH2O2, bonded to H and C", "atoms_like_it_with_itself": 1, "bond_lengths_ang": {"H": [0.97], "C": [1.41]}, "height_over_the_clean_face's_outermost_heavy_atom_ang": 0.2, "binding_energy_eV": {"r²SCAN": 539.33, "HSE06": 539.36, "PBEsol": 539.31}, "shifts": [{"from": "free HCOOH's O bonded to H and C", "eV": {"r²SCAN": -1.42, "HSE06": -1.39, "PBEsol": -1.46}, "initial-state_part_in_r²SCAN_eV": 0.83, "final-state_part_in_r²SCAN_eV": -2.25}], "in_r²SCAN": {"bader_charge_without_and_with_the_hole_e": [-1.21, -0.73], "species'_gain_of_bader_electrons_with_the_hole": 0.25, "correction_for_the_hole's_images_already_included_eV": 2.69}}, {"line": "Si 2p3/2", "atom": "Si4", "which_is": "surface Si bonded to F and 2 Si, and to O of the species", "atoms_like_it_with_itself": 1, "bond_lengths_ang": {"F": [1.6], "Si": [2.32, 2.36], "species O": [1.64]}, "height_over_the_clean_face's_outermost_heavy_atom_ang": -1.4, "binding_energy_eV": {"r²SCAN": 107.42, "HSE06": 107.58, "PBEsol": 107.32}, "shifts": [{"from": "the substrate's own line", "eV": {"r²SCAN": 1.88, "HSE06": 1.85, "PBEsol": 1.68}, "initial-state_part_in_r²SCAN_eV": 1.04, "final-state_part_in_r²SCAN_eV": 0.84}], "in_r²SCAN": {"bader_charge_without_and_with_the_hole_e": [1.61, 0.9], "correction_for_the_hole's_images_already_included_eV": 2.34}}, {"line": "Si 2p3/2", "atom": "Si5", "which_is": "surface Si bonded to F and 2 Si, and to C of the species", "atoms_like_it_with_itself": 1, "bond_lengths_ang": {"F": [1.61], "Si": [2.34, 2.36], "species C": [1.93]}, "height_over_the_clean_face's_outermost_heavy_atom_ang": -1.4, "binding_energy_eV": {"r²SCAN": 106.93, "HSE06": 107.09, "PBEsol": 106.88}, "shifts": [{"from": "the substrate's own line", "eV": {"r²SCAN": 1.39, "HSE06": 1.37, "PBEsol": 1.25}, "initial-state_part_in_r²SCAN_eV": 0.72, "final-state_part_in_r²SCAN_eV": 0.67}], "in_r²SCAN": {"bader_charge_without_and_with_the_hole_e": [1.42, 0.43], "correction_for_the_hole's_images_already_included_eV": 2.35}}], "agreement_of_the_functionals": {"shifts_whose_sign_they_agree_on": 5, "shifts_whose_sign_they_disagree_on": 0, "their_mean_span": "0.13 eV, or 8% of the shifts' mean size"}, "clean_face's_top_atoms'_binding_energies_in_r²SCAN_eV": ["Si bonded to F and 3 Si, 1.5 Å deep: 106.64", "Si bonded to 4 Si, 2.7 Å deep: 105.44"], "structure": {"about": "In Å, with z along the outward normal. The atoms with lines are numbered, and the rest of the species and the slab's nearest atoms follow.", "cell_ang": [[10.872, 0.0, 0.0], [0.0, 10.872, 0.0], [0.0, 0.0, 22.0]], "atoms": ["O1 0.00 0.00 0.00", "C2 -1.31 0.36 0.39", "O3 -2.11 -0.78 0.61", "Si4 0.62 -1.14 -1.00", "Si5 -2.17 1.42 -0.97", "H -1.90 -1.18 1.47", "H -1.21 0.94 1.31", "F 1.49 -2.15 -0.11", "F -3.16 2.43 -0.21", "Si 2.00 0.14 -2.36", "Si -3.49 0.03 -2.31", "Si -0.82 -2.55 -2.25", "Si -0.71 2.74 -2.27", "F -2.27 -3.81 0.46", "F -4.88 -1.40 0.40", "Si -4.39 -1.77 -1.08", "Si -2.65 -3.45 -1.06", "F 3.21 1.53 0.41"]}, "run_times": ["the ground state of a slab in VASP, in PBEsol and then r²SCAN, with its answer to a field (85 atoms): 412 s on 16 vCPUs (Intel Xeon).", "the ground state of a slab in VASP, in PBEsol and then r²SCAN and then HSE06 (85 atoms): 669 s on 16 vCPUs (AMD EPYC).", "a core hole of a slab in VASP, in PBEsol and then r²SCAN, 5 runs (85 atoms): 220 to 286 s each on 16 vCPUs (AMD EPYC, Intel Xeon).", "a core hole of a slab in VASP, in PBEsol and then r²SCAN and then HSE06, 5 runs (85 atoms): 344 to 468 s each on 16 vCPUs (AMD EPYC, Intel Xeon)."]}